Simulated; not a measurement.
{"film": "amorphous In–Zn oxide (In:Zn = 1:1)", "defect": "one added H", "method": "Plane-wave PAW DFT in VASP 6.6.1, with the potentials In_d, Ga_d_GW, Zn, O and H, at 450 eV, in a periodic amorphous cell of about 72 metal atoms, made self-consistent at the one k-point (¼, ¼, ¼). Each run begins with a rough one in PBEsol, which in a charged cell gives a BRMIX warning, as it starts from neutral atoms. Every run is a single point at a structure that r²SCAN relaxed in our DFT code, in a cell that a learned potential had quenched. A defect's structure is a minimum from a search about one site. It needn't be the lowest there, nor its charge the stable one. The cell has one defect for about 100 O, and a uniform background cancels any charge. Its O are matched to the perfect film's by the least movement, which also names any vacant site, and a distance from the defect is from the nearest of that site and its H. r²SCAN and LAK are meta-GGAs, and HSE06 is a screened hybrid. A hyperfine coupling, as ESR or ENDOR sees it, is between the cell's one unpaired electron and a nucleus, with the atoms at rest, scalar relativity and no spin–orbit coupling. It has an isotropic (Fermi contact) part and a dipolar one, and its principal values include both. The core's polarisation is included for O, and left out for the metals. The nuclear g-factors are 5.586 for ¹H, −0.758 for ¹⁷O, 1.231 for ¹¹⁵In, 1.344 for ⁶⁹Ga and 0.350 for ⁶⁷Zn, from PySCF's table. An atom's spin is that within its own sphere, so the atoms' spins add up to less than one, and H's small sphere holds only about 37% of a neutral H atom's. The spread is the share of the atoms over which the spin lies, by the participation ratio of their spins' sizes. The pattern's standard deviation is that in field of all the ESR lines together, resolved splittings included, from the couplings of all the cell's In, Ga and H, taken as those isotopes, over all directions, at a g of 2 and in a much greater field. It isn't one line's width, and where one nucleus gives most of it, ESR may see separate lines. In, Ga and Zn count as bonded to O within 2.65, 2.35 and 2.5 Å, and to H within 2.45, 2.2 and 2.25, and H to O within 1.3.", "film's_making": "The film is modelled by 7 cubic, periodic and stoichiometric cells of 162 atoms, with no surface and no hydrogen of their own. A learned potential cooled each from a melt, at 10 K/ps from 1,900 to 700 K, at no pressure. 5 more of this film's cells were dropped for beginning to crystallise. r²SCAN relaxed the cells to zero pressure, though a cube keeps a shear stress of about 1 GPa, and aged them: it put a vacancy (neutral, and +2) or a proton at each O, or a hydride beside each metal atom, relaxed, undid that and relaxed again, and kept any form that was over 0.04 eV lower with no O–O or metal–metal bond. A wider search can still find lower ones. A sputtered or ALD film isn't made so, and its structure may differ.", "known_errors": "Such a form is almost never the stable one, and many sites have none. Of about 2,100, 99% lay over the mean of the two neighbouring charges in HSE06, and a neutral H atom by 1.7 to 3.2 eV. In eight small radicals in r²SCAN, each element's largest principal values were on average within 3% of those of PySCF with all electrons. In another, whose spin lies in a p orbital of O, r²SCAN's isotropic part there was 50% too large, and HSE06's 4%. At a Zn with spin in its d shell, the core's term that is left out can exceed the isotropic coupling. In six defects' cells in r²SCAN, four k-points moved the largest isotropic coupling by at most 3%, though in three the gap closed, so a larger cell, which wasn't tried, might not hold the electron so. LAK's and HSE06's values are at r²SCAN's structure, and would differ at their own. No second code has repeated a film.", "lab_check": "Against the largest principal values at ten nuclei, of interstitial Zn in ZnSe, H in CaF₂, muonium in MgO and the radicals ZnH, GaO and InO, HSE06's median miss was 5%, with eight within 30%, which passes our bars of 15% and three quarters. r²SCAN's was 5%, and LAK's 6%. But the only Ga and In among them, in GaO and InO, were 46 and 68% too small in HSE06, 30 and 44% in r²SCAN, and 10 and 12% in LAK. We found no measured coupling of a vacancy, or in a film.", "series": "Hyperfine couplings: added H atoms in amorphous In–Zn oxide (In:Zn = 1:1)", "cell": {"name": "cell 1, site 97", "atoms_with_no_defect": "In36 Zn36 O90", "side_Å": 12.82, "film's_density_g/cm³": 6.32}, "charge": "0", "hydrogen_is": "H on metal", "atoms_within_4_Å_of_the_defect_or_described_below,_by_their_numbers_in_this_cell,_xyz_in_Å": "H 162: 0.00 0.00 0.00; Zn 37: 0.70 1.04 1.23; Zn 57: -0.69 0.46 -1.63; O 97: 0.93 -0.54 -2.13; O 79: -1.24 1.82 1.03; O 152: 2.36 1.27 0.01; O 92: -2.23 -0.99 1.13; O 82: 0.68 -0.26 2.60; O 103: -0.01 2.31 -1.71; In 21: 0.95 -2.41 -1.30; O 90: 0.44 -2.85 0.67; In 20: -0.63 -1.80 2.26; O 161: -2.57 -0.04 -1.47; Zn 43: -2.50 -1.94 -0.54; In 34: 2.18 1.17 -2.14; In 24: -3.16 0.88 0.70; O 141: -1.23 -2.46 -1.97; O 125: 1.26 2.77 1.99; In 25: -1.10 3.48 -0.26; O 159: -1.01 0.59 -3.81", "about_this_form": ["This form is a minimum in r²SCAN, but not in HSE06. Relaxing it in HSE06 in our DFT code led to another structure, with a move of 1.5 Å and a formation energy about 2.6 eV lower, whose highest electron lies in the conduction band. All values here, HSE06's included, are at r²SCAN's structure."], "electrons": "one fewer than O²⁻, OH⁻, H⁻ and H₂ need, as with a neutral H atom or a hole on O", "energy_over_the_mean_of_the_two_neighbouring_charges'_forms_(at_−1,_the_one_that_was_searched_as_H⁻_on_metal)_in_HSE06_in_dft,_which_is_positive_if_this_form_is_never_the_stable_one_eV": 2.21, "spin's_spread": {"r²SCAN": 0.054, "LAK": 0.056, "HSE06": 0.043}, "atom_with_the_most_spin_in_its_sphere": {"r²SCAN": "H 162", "LAK": "H 162", "HSE06": "H 162"}, "nuclei,_which_are_any_H_and_the_atoms_with_the_most_spin_or_contact_density": [{"nucleus": "¹H of atom 162", "neighbours_(and_how_many_O_each_metal_has)": "Zn at 1.76 Å (4 O), Zn at 1.83 Å (4 O); nearest O at 2.39 and 2.43 Å", "spin_in_s,_p_and_d": {"r²SCAN": "0.190 0.000 0.000", "LAK": "0.189 0.000 0.000", "HSE06": "0.227 0.000 0.000"}, "isotropic_coupling_MHz": {"HSE06": 863}, "principal_values_MHz": {"HSE06": [860, 865, 865]}}, {"nucleus": "¹⁷O of atom 97", "neighbours_(and_how_many_O_each_metal_has)": "Zn at 1.97 Å (4 O), In at 2.05 Å (5 O), In at 2.11 Å (6 O)", "from_the_defect_Å": 2.39, "in_the_perfect_film": "Zn at 1.95 Å (4 O), In at 2.05 Å (5 O), In at 2.11 Å (6 O)", "moved_from_there_Å": 0.28, "spin_in_s,_p_and_d": {"r²SCAN": "0.004 0.125 0.000", "LAK": "0.004 0.129 0.000", "HSE06": "0.004 0.137 0.000"}, "isotropic_coupling_MHz": {"HSE06": -23.0}, "principal_values_MHz": {"HSE06": [2.8, 3.4, -75.2]}}, {"nucleus": "¹⁷O of atom 79", "neighbours_(and_how_many_O_each_metal_has)": "Zn at 2.10 Å (4 O), In at 2.11 Å (5 O), In at 2.16 Å (6 O), In at 2.25 Å (5 O)", "from_the_defect_Å": 2.43, "in_the_perfect_film": "Zn at 2.02 Å (4 O), Zn at 2.04 Å (4 O), In at 2.10 Å (5 O), In at 2.20 Å (6 O)", "moved_from_there_Å": 0.68, "spin_in_s,_p_and_d": {"r²SCAN": "0.003 0.076 0.000", "LAK": "0.003 0.077 0.000", "HSE06": "0.004 0.080 0.000"}, "isotropic_coupling_MHz": {"HSE06": -27.9}, "principal_values_MHz": {"HSE06": [-12.4, -12.5, -58.7]}}, {"nucleus": "⁶⁷Zn of atom 37", "neighbours": "O at 1.89, 1.97, 2.07 and 2.10 Å; H at 1.76 Å; nearest metal In at 3.00 Å", "from_the_defect_Å": 1.76, "in_the_perfect_film": "O at 1.87, 1.97, 2.02 and 2.05 Å; nearest metal In at 3.00 Å", "moved_from_there_Å": 0.12, "spin_in_s,_p_and_d": {"r²SCAN": "-0.006 0.004 0.075", "LAK": "-0.007 0.002 0.081", "HSE06": "-0.006 0.007 0.063"}, "isotropic_coupling_MHz": {"HSE06": -28.1}, "principal_values_MHz": {"HSE06": [-9.3, -36.4, -38.6]}}, {"nucleus": "⁶⁷Zn of atom 57", "neighbours": "O at 1.95, 1.97, 1.97 and 2.21 Å; H at 1.83 Å; nearest metal Zn at 2.83 Å", "from_the_defect_Å": 1.83, "in_the_perfect_film": "O at 1.95, 1.96, 2.00 and 2.04 Å; nearest metal Zn at 3.03 Å", "moved_from_there_Å": 0.33, "spin_in_s,_p_and_d": {"r²SCAN": "-0.009 0.005 0.053", "LAK": "-0.009 0.003 0.055", "HSE06": "-0.010 0.006 0.046"}, "isotropic_coupling_MHz": {"HSE06": -45.6}, "principal_values_MHz": {"HSE06": [-31.2, -49.6, -56.1]}}, {"nucleus": "¹¹⁵In of atom 21", "neighbours": "O at 2.05, 2.08, 2.14, 2.19 and 2.29 Å; nearest metal Zn at 2.97 Å", "from_the_defect_Å": 2.9, "in_the_perfect_film": "O at 2.05, 2.09, 2.15, 2.19 and 2.28 Å; nearest metal Zn at 2.96 Å", "moved_from_there_Å": 0.06, "spin_in_s,_p_and_d": {"r²SCAN": "-0.002 -0.003 0.000", "LAK": "-0.002 -0.003 0.000", "HSE06": "-0.002 -0.003 -0.001"}, "isotropic_coupling_MHz": {"HSE06": -56.2}, "principal_values_MHz": {"HSE06": [-54.0, -55.2, -59.5]}}, {"nucleus": "¹¹⁵In of atom 34", "neighbours": "O at 2.08, 2.11, 2.16, 2.21, 2.23 and 2.51 Å; nearest metal Zn at 3.00 Å", "from_the_defect_Å": 3.27, "in_the_perfect_film": "O at 2.11, 2.13, 2.18, 2.20, 2.25 and 2.40 Å; nearest metal Zn at 3.03 Å", "moved_from_there_Å": 0.07, "spin_in_s,_p_and_d": {"r²SCAN": "-0.001 -0.002 0.000", "LAK": "-0.002 -0.002 0.000", "HSE06": "-0.002 -0.002 0.000"}, "isotropic_coupling_MHz": {"HSE06": -39.7}, "principal_values_MHz": {"HSE06": [-39.0, -39.6, -40.5]}}], "ESR_pattern's_standard_deviation_mT": {"whole": {"r²SCAN": 16.2, "LAK": 16.7, "HSE06": 18.3}, "without_the_nucleus_that_adds_most": {"r²SCAN": 9.4, "LAK": 10.5, "HSE06": 9.8}}, "run_times": ["r²SCAN single point with spin, and hyperfine couplings, in VASP (163 atoms): 3,154 s on 16 vCPUs (AMD EPYC).", "LAK single point with spin, and hyperfine couplings, in VASP (163 atoms): 2,154 s on 16 vCPUs (AMD EPYC).", "HSE06 single point with spin, and hyperfine couplings, in VASP (163 atoms): 2,021 s on 32 vCPUs (Intel Xeon)."]}